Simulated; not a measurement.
{"series": "Films of Li2AuIn (space group F-43m) with diffuse faces", "what_changes": "the face and the current's direction", "about": "These values are gathered from the members' own records, and the series may have further members that aren't given here. A pair of members is compared in the methods that have both. The methods disagree on it if two put it in opposite orders, each by more than any stated margin, and it's otherwise too close to tell if one is within that margin. Signs are counted likewise. A percentage is null where the mean size is within the margin. Agreement between methods doesn't show that they're right.", "quantities": [{"quantity": "the resistivity at 10 nm and 295 K, in µΩ cm", "methods_and_checks": ["Plane-wave PAW DFT, on perfect crystals, each at its functional's own 0 K lattice. Each film or square line is a flawless single crystal at 295 K, with the bulk's bands, and with walls that are assumed to scatter every electron diffusely. Grain boundaries, liners, surface states and confinement are left out, so the narrowest widths only show that model's limit. It's solved in the relaxation-time approximation, in which each state takes the transport time of the nearest patch of the Fermi surface in the bulk's full Boltzmann solution for scattering by phonons. A mean is over 192 evenly spread orientations, as for long grains in series. This model passed its lab check on elemental metals' films. With diffuse faces the main method differed from 16 measured rises in resistivity of thin single-crystal films, of 6 elemental metals and nearly all from one laboratory, by 39% on average (12 too low), where our limit for passing is 50%, and gave about half of the one magnet's. It differed from 12 less certain values by a factor of 1.5 on average. An earlier study of this model missed a stricter limit on more films. Lines are unchecked. No compound has a firm check. The indices count a conventional cell whose a, b and c are 6.48, 6.48 and 6.48 Å. In RPBE the program warned that its phonons hadn't converged with their meshes."], "members": [{"member": "(001), with the current along [110]", "r²SCAN": 14.1, "PBEsol": 13.8, "RPBE": 17.7, "r²SCAN with spin–orbit coupling": 14.5}, {"member": "(001), with the current at right angles to [110]", "r²SCAN": 14.1, "PBEsol": 13.8, "RPBE": 17.7, "r²SCAN with spin–orbit coupling": 14.5}, {"member": "(110), with the current along [1-10]", "r²SCAN": 12.8, "PBEsol": 12.5, "RPBE": 16.5, "r²SCAN with spin–orbit coupling": 13.5}, {"member": "(110), with the current at right angles to [1-10]", "r²SCAN": 13.5, "PBEsol": 13.2, "RPBE": 17.1, "r²SCAN with spin–orbit coupling": 13.9}, {"member": "(111), with the current along [10-1]", "r²SCAN": 13.7, "PBEsol": 13.3, "RPBE": 17.3, "r²SCAN with spin–orbit coupling": 14.3}, {"member": "(111), with the current at right angles to [10-1]", "r²SCAN": 13.7, "PBEsol": 13.3, "RPBE": 17.3, "r²SCAN with spin–orbit coupling": 14.3}], "agreement": {"margin": 0.1, "all methods": {"on_each_member's_sign": {"agree": 6, "disagree": 0}, "on_each_pair's_order": {"agree": 11, "disagree": 0, "too_close_to_tell": 4}}, "PBEsol against r²SCAN": {"on_each_member's_sign": {"agree": 6, "disagree": 0}, "on_each_pair's_order": {"agree": 11, "disagree": 0, "too_close_to_tell": 4}, "mean_difference": -0.333, "mean_absolute_difference_as_percent_of_the_mean_size": 2.4, "mean_absolute_difference_in_changes_between_members_as_percent_of_their_mean_size": 9.6}, "RPBE against r²SCAN": {"on_each_member's_sign": {"agree": 6, "disagree": 0}, "on_each_pair's_order": {"agree": 13, "disagree": 0, "too_close_to_tell": 2}, "mean_difference": 3.62, "mean_absolute_difference_as_percent_of_the_mean_size": 26.5, "mean_absolute_difference_in_changes_between_members_as_percent_of_their_mean_size": 6.0}, "r²SCAN with spin–orbit coupling against r²SCAN": {"on_each_member's_sign": {"agree": 6, "disagree": 0}, "on_each_pair's_order": {"agree": 13, "disagree": 0, "too_close_to_tell": 2}, "mean_difference": 0.517, "mean_absolute_difference_as_percent_of_the_mean_size": 3.8, "mean_absolute_difference_in_changes_between_members_as_percent_of_their_mean_size": 27.7}}}]}